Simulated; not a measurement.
{"formula": "La6PdCu", "space_group": "I4/mmm", "property": "magnetic ground state among collinear orders", "method": {"name": "r²SCAN", "program": "dft", "known_error": "On metals with no moment on V to Ni or in an f shell in our tests, it told rightly whether a magnet has a net moment or is an antiferromagnet in 4 of 7, gave moments to 7 of 18 that have no magnetic order, and made weak magnets' moments several times too large. Its competing phases and elements may have used any of our builds. Put on one zero, their energies agreed within 0.13 meV per atom in nine of ten, but about one magnetic run in fifty ended in another state."}, "notes": ["The moments are spins alone, and a site's is that within a sphere whose radius is about 0.4 of its atom's shortest bond.", "A label such as La1 counts that element's sites, in the structure's order.", "r²SCAN can give a metal moments that are too large, or that the real one lacks, and can choose the wrong order."], "caution": "Some of these results are doubtful; see the notes after them.", "structure": {"cell": {"a": 5.293, "c": 17.837}, "sites": [["La", "4e", 0, 0, 0.2514], ["La", "8g", 0, 0.5, 0.0985], ["Pd", "2a", 0, 0, 0], ["Cu", "2b", 0, 0, 0.5]], "relaxed_in": "r²SCAN", "starting_structure": "a calculated one from the Alexandria database"}, "values": {"magnetic_order": "antiferromagnetic", "kind_of_order_is_decided_in_this_method": true, "net_moment_μB_per_formula_unit": 0.0, "site_moments_μB": {"La1": [0.03, -0.03], "La2": [0.23, -0.23], "Cu": [0.04, -0.04]}, "list_of_orders": [{"order": "the ground state's order (spins opposed in none of the La2–La2 pairs at 3.50 Å and all at 5.54 Å)", "energy_meV_per_magnetic_atom": -64}, {"order": "spins opposed in all of the La2–La2 pairs at 3.50 Å and all at 5.54 Å", "energy_meV_per_magnetic_atom": -34}, {"order": "parallel spins (0.1 μB on La)", "energy_meV_per_magnetic_atom": -1.2}, {"order": "no moments", "energy_meV_per_magnetic_atom": 0}]}, "ground_state": {"method": "r²SCAN", "program": "dft", "energy_above_hull_meV_per_atom": 41}, "notes_on_the_results": {"notes": ["By their coarse meshes of k-points, the list's energies can be several meV off.", "Spins are parallel out to 5.29 Å, and opposed in all of the La2–La2 pairs at 5.40 Å and in none at 6.35 Å. The spins form (001) layers 3.5 to 5.4 Å apart, two up and two down.", "This is the lowest state found from seven collinear starts. The list's distances and energies, per magnetic atom, are from rougher runs with fewer k-points, on the structure relaxed from parallel spins. With the two compared states relaxed and with the full k-points, this state lies 65 meV per magnetic atom below the state without moments. The atoms that count as magnetic here are 2/3 of the La."]}}